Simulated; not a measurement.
{"formula": "Rh(SO4)F", "space_group": "P-1", "property": "spin–orbit splittings at the band edges", "method": {"name": "r²SCAN with spin–orbit coupling", "program": "dft", "known_error": "In our tests on 11 semiconductors with no atom heavier than tellurium, r²SCAN's split-off energies were typically 5% under the measured ones (in Carrier and Wei, arXiv:cond-mat/0403409), while its gaps are usually too narrow, and its spin splittings have had only one test against measurement (Sakano et al., arXiv:1205.3005)."}, "notes": ["The bands, and so the gap, were made self-consistent with spin–orbit coupling, with no atom moved.", "The crystal has an inversion, which with time reversal keeps every level twofold, so no band's spins are split.", "Coordinates of k are in the reciprocal axes of the conventional cell.", "The remaining notes are on the crystal's structure and ground state.", "In our tests on compounds of Rh, Ir, Pd, Pt or Au with oxygen or a halogen, the gap in r²SCAN was typically 30 to 50% narrower than HSE06's, which may itself be too wide."], "values": {"r²SCAN_gap_without_the_coupling_eV": 1.59, "r²SCAN_gap_with_the_coupling_eV": 1.59, "valence_top_at": "zone-boundary point k = (0, 0.5, 0)", "conduction_bottom_at": "near k = (0.46, 0.08, 0.46)", "valence_spin_splitting_meV": 0, "valence_spin_splitting_coefficient_α_eV_Å": 0, "conduction_spin_splitting_meV": 0, "conduction_spin_splitting_coefficient_α_eV_Å": 0}, "structure": {"cell": {"a": 5.039, "b": 5.185, "c": 7.211, "alpha": 68.28, "beta": 69.28, "gamma": 84.33}, "sites": [["Rh", "1a", 0, 0, 0], ["Rh", "1f", 0.5, 0, 0.5], ["S", "2i", 0.0646, 0.3628, 0.2646], ["O", "2i", 0.164, 0.6575, 0.1651], ["O", "2i", 0.1729, 0.2364, 0.4436], ["O", "2i", 0.1791, 0.2238, 0.1077], ["O", "2i", 0.2506, 0.6486, 0.65], ["F", "2i", 0.3774, 0.0716, 0.7692]], "relaxed_in": "r²SCAN", "starting_structure": "a calculated one from the Open Quantum Materials Database"}, "ground_state": {"method": "r²SCAN", "program": "dft", "energy_above_hull_meV_per_atom": 0, "magnetic_order": "none"}, "notes_on_the_results": {"notes": ["Without the coupling, neither edge is a threefold level that lies clear of the other bands, so no split-off energy is given."]}, "run_times": {"this_property": ["r²SCAN+SOC single point with band energies (14 atoms, 72 k-points, with a search for the band edges over many further k-points): 11 s on 16 vCPUs (AMD EPYC)."]}}